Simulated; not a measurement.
{"formula": "Ba3CaOs2O9", "space_group": "P-3m1", "property": "altermagnetism and spin splitting", "method": {"name": "r²SCAN", "program": "dft", "known_error": "Its classing of a given order agreed with a second analysis for all 137 antiferromagnets in our tests, so it is as sure as the calculated order and structure."}, "notes": ["In the calculated order, spins are opposed in all of the Os–Os pairs at 4.06 Å and in none at 5.83 Å. The real crystal's pattern can be another.", "The values leave out spin–orbit coupling.", "The remaining notes are on the crystal's structure and ground state.", "With spin–orbit coupling a gap in r²SCAN is usually too narrow, so it needn't be nearer the real one than the gap without.", "The magnetic orders were compared without spin–orbit coupling, which is strong on Os, and can change which is lowest.", "r²SCAN can choose the wrong magnetic order, or give one to a crystal that really has none."], "caution": "The crystal's structure or ground state is in some doubt; see the notes after the results.", "structure": {"cell": {"a": 5.831, "c": 7.161}, "sites": [["Ba", "1a", 0, 0, 0], ["Ba", "2d", "1/3", "2/3", 0.3359], ["Ca", "1b", 0, 0, 0.5], ["Os", "2d", "1/3", "2/3", 0.8418], ["O", "3e", 0.5, 0, 0], ["O", "6i", 0.1792, 0.8208, 0.6871]], "relaxed_in": "r²SCAN", "starting_structure": "a calculated one from the Alexandria database"}, "values": {"is_altermagnet": false, "largest_spin_moment_within_a_sphere_μB": 1.14}, "ground_state": {"method": "r²SCAN", "program": "dft", "energy_above_hull_meV_per_atom": 0, "magnetic_order": "antiferromagnetic"}, "notes_on_the_results": {"notes": ["It isn't an altermagnet, since an inversion takes one spin's atoms to the other's, which makes the two spins' bands the same at every k-point. None of the orders that were searched is one.", "The remaining notes are on the crystal's structure and ground state.", "Without a U, the gap in r²SCAN of a compound with moments on an open d shell can be several times too narrow."]}}